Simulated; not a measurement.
{"formula": "LuPO4", "space_group": "I4_1/a", "property": "refractive index and optical absorption", "method": {"name": "r²SCAN by independent particles, moved to HSE06's gap, without excitons, local fields, phonons or spin–orbit coupling", "program": "dft", "known_error": "In our tests on 54 crystals with direct gaps over 1.2 eV, it missed the refractive index measured below the gap by 3% on average, while Abbe numbers were about a quarter too high, and absorption near the edge was often only half the measured."}, "notes": ["r²SCAN puts lutetium's filled 4f level too high, so it may form the valence top here or mix into it, where a real crystal's doesn't.", "The onsets share the error of HSE06's gap. In our tests on 19 crystals other than halides to which it gave over 6 eV, HSE06 missed the measured gap, mostly an edge of absorption, by 0.65 eV on average, and was usually too narrow.", "Coordinates of k are in the reciprocal axes of the conventional cell.", "The remaining notes are on the crystal's structure and ground state.", "A real form can lie above another if it is made at high pressure or temperature. DFT can also misrank two forms, as r²SCAN puts rutile above anatase, and hcp Co above bcc.", "The gap in r²SCAN is typically 20 to 30% too narrow, by our tests."], "values": {"refractive_index_at_long_wavelengths": 1.82, "electronic_permittivity": 3.32, "refractive_index_at_589_nm": 1.84, "refractive_index_at_589_nm_by_polarisation": {"across c": 1.84, "along c": 1.83}, "birefringence_at_long_wavelengths": 0.014, "birefringence_at_589_nm": 0.015, "abbe_number": 77, "onset_of_direct_absorption_at_1_per_μm_eV": 8.0, "onset_above_band_gap_eV": 0.14, "onset_of_direct_absorption_at_10_per_μm_eV": 8.14, "direct_absorption_at_589_nm_per_μm": 0, "efficiency_of_an_ideal_solar_cell_0.5_μm_thick_by_direct_absorption_percent": 0.0}, "measured": ["Measured on LuPO4 (I41/amd): refractive index 1.675 (at 589 nm, in the basal plane).", "Measured on LuPO4 (I41/amd): refractive index 1.855 (at 589 nm, along c)."], "structure": {"origin_choice": 2, "cell": {"a": 4.763, "c": 11.003}, "sites": [["Lu", "4a", 0, 0.25, 0.125], ["P", "4b", 0, 0.25, 0.625], ["O", "16f", 0.1295, 0.0065, 0.6994]], "relaxed_in": "r²SCAN", "starting_structure": "a calculated one from the Materials Project"}, "ground_state": {"method": "r²SCAN", "program": "dft", "energy_above_hull_meV_per_atom": 78, "magnetic_order": "none"}, "notes_on_the_results": {"notes": ["Every transition is moved up by 1.29 eV, which makes the least direct gap 7.91 eV, as in HSE06. The band gap in HSE06 is 7.86 eV, and without phonons nothing is absorbed between the two.", "The transition across r²SCAN's least direct gap, at a point near k = (0.2, 0.48, 0), is weak: its Kane energy 2|p|²/m is 0.09 eV, as a mean over polarisations (0.00 across c and 0.27 along c). The first transition at that point whose mean Kane energy is 1 eV or more lies 1.91 eV higher.", "Some polarisation reaches 1 per μm at 7.93 eV, and at 8.06 eV all of them do, a spread of 0.14 eV. By axis, it is first reached at 8.06 eV across c and 7.93 eV along c.", "Up to 15 eV, the mean ε₂, smoothed by 0.1 eV, has peaks of 4.9 at 10.0 eV, 5.5 at 11.1 eV and 5.0 at 12.4 eV.", "The remaining notes are on the crystal's structure and ground state.", "The crystal lies 78 meV per atom above another structure of this formula, a measured one (COD 9013507) in space group I4_1/amd."]}, "run_times": {"this_property": ["HSE06 single point with band energies (12 atoms, 4×4×4 k-mesh, bands at 4 k-points): 14 s on 16 vCPUs (AMD EPYC).", "r²SCAN single point with independent-particle optics (12 atoms, 144 k-points, 36-point k-mesh for the optics, 99 bands, k·p interpolation between the k-points): 38 s on 4 vCPUs (AMD EPYC).", "r²SCAN single point with independent-particle optics (12 atoms, 144 k-points, 1 k-point for the optics, 34 empty bands): 11 s on 4 vCPUs (AMD EPYC).", "Together these used 7.0 vCPU-minutes."]}}